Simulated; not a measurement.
{"formula": "Y3HfBi5", "space_group": "P6_3/mcm", "property": "optical response and colour of a metal", "method": {"name": "r²SCAN+rVV10", "program": "dft", "known_error": "In our tests on 21 metals, its reflectance near 633 nm missed the measured one by 4 percentage points in the median, but by 19 to 28 in copper, TiN and AuAl₂, and in an earlier test by 38 in VN."}, "notes": ["The spectrum is that of independent particles, without local fields or spin–orbit coupling. The free electrons' damping isn't calculated, but taken as 0.1 eV. The transitions between bands are smeared by 0.1 eV, and their lifetimes, which would smooth peaks and dips, are left out.", "A reflectance is a flat surface's at normal incidence, and the colour is that of its mirror reflection in daylight. They and ε are means over polarisations. The film is free-standing and has that mean ε, and the sunlight is AM1.5G. The sphere is far smaller than the wavelength, and a value for a range is a mean over photon energy. The dip is the lowest clear local minimum from 390 to 750 nm, and its place is only rough.", "The lowest plasmon is taken as the first energy at which ε₁ rises through zero with an ε₂ under 2, or under 5 if that zero is sharp. The strongest peak of energy loss can lie far higher. Over 8 eV ε₁ often grazes zero, so the plasmon can be many eV wide, and another zero could have counted. Its energy hasn't been tested against measurement."], "structure": {"cell": {"a": 9.498, "c": 6.364}, "sites": [["Y", "6g", 0.38, 0, 0.25], ["Hf", "2b", 0, 0, 0], ["Bi", "4d", "1/3", "2/3", 0], ["Bi", "6g", 0.7323, 0, 0.25]], "relaxed_in": "r²SCAN+rVV10", "starting_structure": "a guess, made by putting other elements into another crystal's structure, and relaxing or resizing it with learned potentials"}, "values": {"unscreened_plasma_energy_of_free_electrons_eV": 3.14, "least_unscreened_plasma_energy_over_polarisations_eV": 1.79, "polarisation_of_plasmon_and_onset": "along c", "lowest_plasmon_eV": 15.09, "interband_onset_eV": null, "reflectance_percent": {"450 nm": 53, "550 nm": 58, "633 nm": 53, "650 nm": 52}, "permittivity_at_633_nm": {"ε1": 9.4, "ε2": 25}, "dip_in_reflectance": {"wavelength_nm": 660, "reflectance_percent": 52}, "interband_ε2": {"0.5 eV": 22, "0.75 eV": 30, "1 eV": 28, "1.25 eV": 23, "1.5 eV": 27, "2 eV": 26, "3 eV": 16, "5 eV": 9.4}, "colour_CIELAB": {"L*": 80, "a*": -3, "b*": 3, "C*": 4}, "sunlight_absorbed_by_an_opaque_piece_percent": 44, "daylight_through_a_10_nm_film_percent": 17, "width_of_hyperbolic_range_eV": 0.0, "absorption_of_a_small_sphere_in_water_um2_per_um3": {"400 to 700 nm": 12, "700 to 1350 nm": 4.0}, "mean_interband_ε2_from_800_to_2500_nm": 27}, "ground_state": {"method": "r²SCAN+rVV10", "program": "dft", "energy_above_hull_meV_per_atom": 59, "magnetic_order": "none"}, "notes_on_the_results": {"notes": ["The free electrons' plasma energy is 3.14 eV (1.8 across c and 4.8 along c). The plasmon is given for light polarised along c, where the crystal conducts best. That polarisation's ε₁ first rises through zero at 0.69 eV, but with an ε₂ of 32 that is too damped to count as a plasmon. The lowest zero that is sharp, or has little loss, is the plasmon at 15.09 eV.", "Up to 8 eV, the mean ε₂ of the transitions between bands has local peaks of 32 at 0.9 eV and 29 at 2.1 eV. For light polarised along c, the ε₂ of the transitions between bands is already over 1 at 0.3 eV, the lowest energy that is looked at, so no onset is given. A clear window, in which it stays under 1 just above the plasmon, is looked for only where the plasmon lies under 5 eV.", "The absorption of a small sphere of it in water has no strong, clear peak between 0.5 and 5 eV, but rises to 56 μm² per μm³ by 5 eV. The sphere's plasmon needs ε₁ near −3.5 and a small ε₂.", "From 0.89 eV to 1.56 eV, ε₁ is negative for one polarisation and positive for another, and that is the widest of several such stretches. But to count as hyperbolic it has to be larger in size than ε₂ in both, and no such range is 0.05 eV wide. Within that stretch it comes nearest at 1.20 eV, where ε is 23 + 25i across c and −15 + 26i along c."]}, "run_times": {"this_property": ["r²SCAN+rVV10 single point with independent-particle optics (18 atoms, 175 k-points, 311 bands, k·p interpolation between the k-points): 2.3 min on 16 vCPUs (Intel Xeon)."]}}